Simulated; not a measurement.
{"formula": "Ag2ZnSiS4", "space_group": "Pc", "property": "Seebeck coefficient against doping and temperature", "of": {"carriers": "electrons"}, "method": {"name": "Boltzmann equation at a constant relaxation time, on HSE06's bands with spin–orbit coupling, as our own script fitted them to its levels and r²SCAN's", "program": "The DFT code and BoltzTraP2 26.3.1", "known_error": "In our only tests with gaps over 1 eV in r²SCAN, on three oxides and TiCoSb, whose gaps reach 2.2 eV, it fell short of all 14 measured coefficients, typically by a third."}, "notes": ["BoltzTraP2 interpolated the bands from 182 k-points that symmetry leaves distinct, and misses further points near the edges by about 3 meV.", "Each mass is that of one parabolic band with as many electrons and the same conductivity or Seebeck coefficient.", "The values without an axis are for grains of all orientations side by side. In so low a symmetry the axes are the conductivity's principal ones, which are found anew at each doping and temperature.", "While one sign of carrier conducts, the coefficient depends on how the relaxation time changes with energy, and not on its length. The second set of values has scattering in proportion to the density of states, which in doped crystals missed measurements by more, nearly always falling short, and sometimes had the wrong sign.", "The highest power factor is sought among the dopings of 10¹⁷ to 10²¹ per cm³ that give the coefficient the carriers' own sign, and leave the Fermi level within 0.5 eV of the gap.", "Doping only moves the Fermi level in the static crystal's bands, which is crude at 10²¹ per cm³. Phonon drag and polarons are left out, and whether the crystal can be so doped or so heated isn't calculated.", "The remaining notes are on the crystal's structure and ground state.", "r²SCAN puts Cu's and Ag's filled d levels too high, so such a compound's gap is typically 0.6 to 1.1 eV too narrow, and can close."], "caution": "Some of these results are doubtful; see the notes after them.", "values": {"net_doping_per_cm3": [1e+18, 1e+19, 1e+20, 1e+21], "seebeck_coefficient_microvolt_per_K": {"300 K": [-306, -130, -35, null], "600 K": [-396, -207, -68, null], "900 K": [-451, -258, -97, null]}, "seebeck_coefficient_with_scattering_by_density_of_states_microvolt_per_K": {"300 K": [-257, -93, -17, null], "600 K": [-344, -159, -35, null], "900 K": [-396, -205, -54, null]}, "seebeck_coefficient_by_axis_microvolt_per_K": {"best conducting": {"300 K": [-306, -130, -35, null], "600 K": [-396, -207, -68, null], "900 K": [-451, -257, -96, null]}, "second": {"300 K": [-306, -130, -35, null], "600 K": [-397, -207, -69, null], "900 K": [-452, -259, -100, null]}, "third": {"300 K": [-306, -130, -34, null], "600 K": [-396, -206, -67, null], "900 K": [-450, -256, -96, null]}}, "conductivity_over_relaxation_time_1e18_per_ohm_m_s": {"300 K": [0.12, 1.2, 9.8, null], "600 K": [0.11, 1.1, 9.7, null], "900 K": [0.11, 1.1, 9.4, null]}, "conductivity_over_relaxation_time_by_axis_1e18_per_ohm_m_s": {"best conducting": {"300 K": [0.13, 1.3, 11, null], "600 K": [0.12, 1.2, 11, null], "900 K": [0.12, 1.2, 10, null]}, "second": {"300 K": [0.12, 1.1, 9.8, null], "600 K": [0.11, 1.1, 9.6, null], "900 K": [0.11, 1.0, 9.4, null]}, "third": {"300 K": [0.11, 1.1, 8.9, null], "600 K": [0.1, 1.0, 8.7, null], "900 K": [0.098, 0.96, 8.4, null]}}, "fermi_level_above_the_conduction_band_bottom_eV": {"300 K": [-0.02, 0.06, 0.3, null], "600 K": [-0.11, 0.03, 0.3, null], "900 K": [-0.21, -0.02, 0.28, null]}, "conductivity_mass_in_electron_masses": {"300 K": [0.24, 0.24, 0.29, null], "600 K": [0.25, 0.25, 0.29, null], "900 K": [0.26, 0.27, 0.3, null]}, "seebeck_mass_in_electron_masses": {"300 K": [0.23, 0.23, 0.25, null], "600 K": [0.23, 0.24, 0.25, null], "900 K": [0.24, 0.24, 0.25, null]}, "highest_power_factor_over_relaxation_time_1e10_W_per_m_K2_s": {"300 K": 2.0, "600 K": 5.4, "900 K": 9.5}, "doping_at_that_power_factor_per_cm3": {"300 K": 1e+19, "600 K": 3e+19, "900 K": 5e+19}, "seebeck_coefficient_at_that_power_factor_microvolt_per_K": {"300 K": -130, "600 K": -136, "900 K": -138}, "gap_of_these_bands_eV": 2.95}, "structure": {"cell": {"a": 6.427, "b": 6.551, "c": 10.162, "beta": 128.79}, "sites": [["Ag", "2a", 0, 0.1533, 0], ["Ag", "2a", 0.2337, 0.3202, 0.7472], ["Zn", "2a", 0.7421, 0.3143, 0.2419], ["Si", "2a", 0.4978, 0.1838, 0.4949], ["S", "2a", 0.1528, 0.1996, 0.4813], ["S", "2a", 0.4096, 0.3156, 0.2731], ["S", "2a", 0.6123, 0.1267, 0.0072], ["S", "2a", 0.8165, 0.3403, 0.7187]], "relaxed_in": "r²SCAN", "starting_structure": "a calculated one from the Materials Project"}, "ground_state": {"method": "r²SCAN", "program": "dft", "energy_above_hull_meV_per_atom": 0, "magnetic_order": "none"}, "notes_on_the_results": {"notes": ["The bands are r²SCAN's, corrected by a fit to HSE06's own levels at 36 k-points. Near the edges the fit misses a point that is left out of it by about 2 meV, on average.", "The bands have a gap of 2.95 eV, against a gap of 2.24 eV in r²SCAN with spin–orbit coupling.", "Within 0.3 eV of their bottom, the conduction bands have minima at Γ (one valley).", "A null Seebeck coefficient at one doping is where the Fermi level would lie over 0.5 eV beyond the gap, which wasn't calculated."]}, "run_times": {"this_property": ["r²SCAN+SOC single point with band energies, 7 runs (16 atoms, 36 k-points): from 40 s (bands at 6 k-points) to 2.1 min (bands at 66 k-points) on 16 vCPUs (AMD EPYC), summing to 9.6 min.", "Gaussian-process model of a hybrid's correction to the bands, 3 runs: 1 to 2 s each on 4 vCPUs (AMD EPYC), summing to 5 s.", "HSE06+SOC single point with band energies, 2 runs (16 atoms, 12 k-points, light settings): 7.2 min (bands at 12 k-points) and 25 min (bands at 18 k-points) on 32 vCPUs (AMD EPYC).", "BoltzTraP2, band interpolation and Boltzmann transport (16 atoms, 20 bands, 182 irreducible k-points): 5 s on 4 vCPUs (AMD EPYC).", "BoltzTraP2, band interpolation and search for valleys (16 atoms, 20 bands, 182 irreducible k-points): 3 s on 4 vCPUs (AMD EPYC).", "Together these used 20 vCPU-hours."]}}